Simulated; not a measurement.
{"material": "amorphous SiO₂/largely crystalline HfO₂ with an oxide layer of 75% Zr and 25% P", "family": "dipole layers between amorphous silica and largely crystalline hafnia", "design": {"dopant": "P", "codopant": "Zr", "share": 75}, "added_cations_1e14_per_cm2": {"P": 1.81, "Zr": 5.44}, "method": "Learned potentials made this structure. NEP89 quenched the two films, and PET-MAD relaxed them, and then, with every mass set to 25 u, melted the middle of the stack at 5000 K, held it at 3200 K for 4.5 ps, cooled it to 1400 K in 9 ps and then to 100 K, and relaxed it. r²SCAN at 500 eV (PAW, Γ point, dipole correction) then relaxed it for up to 12 steps, towards 0.12 eV/Å. Atoms tagged 0 stayed where the potentials put them, and those tagged 2 moved as one body. The undoped stacks' and crystalline oxides' values were calculated beforehand in the DFT code, with the same PAW files. A threshold shift is the vacuum step of a blank, which is the same stack with a layer of HfO₂, less this stack's. In trials with P alone, no chain of bonds joined the silica to the hafnia in 3 of 16 cells. The shift of such a cell is that of two separate faces with the oxide between them, and not of a bonded gate stack.", "check_against_measurements": "This method missed its check: for six elements, differences between mean shifts were 0.32 V off, where 0.25 was allowed and predicting no change gives 0.44. That supports a large change's direction, and not its size. The other quantities are unchecked. No measured shift was compared for P. No measured shift was compared for Zr.", "limits": "There is no silicon channel, gate metal or fixed charge, and the layer was put at the interface by hand. The potentials have no explicit long-range electrostatics. PET-MAD's energies favour large dipoles more than r²SCAN's do, so it probably exaggerates differences between layers. The slab's free faces can set its gap. The melt's height is fixed by an assumed volume for each oxide, which the added thickness mostly repeats.", "note": "This is one small glass. Its step scatters from glass to glass by 0.6 to 1.2 V, depending on the layer, so only the mean of many is a prediction. A state's shares are as the DFT code divides it among the atoms, and another division would give other shares.", "zero_of_the_shifts": "The blank only adds HfO₂ to HfO₂, which should shift nothing, yet its vacuum step lies 0.26 ± 0.05 V from that of the stack with no layer, for an unknown cause. So the zero of these shifts is unsure by about that much, and those from the blank were mostly more negative than the measured ones. This layer's mean shift is negative from the blank and positive from the stack with no layer, so the calculation doesn't show which way it moves a threshold.", "threshold_shift_of_all_cells_V": {"mean": -0.114, "standard_error": 0.075, "cells": 125, "mean_from_the_stack_with_no_layer": 0.138}, "r2SCAN": {"vacuum_step_hafnia_less_silica_eV": -0.876, "slab_gap_eV": 4.031, "highest_filled_state_shares": {"O": 0.95, "Si": 0.0, "Hf": 0.05, "Zr": 0.0, "P": 0.0}, "lowest_empty_state_shares": {"O": 0.37, "Si": 0.0, "Hf": 0.17, "Zr": 0.45, "P": 0.0}, "threshold_shift_V": -0.099, "largest_force_left_eV_per_angstrom": 0.118, "dopants": {"P": {"effective_coordination_number": 3.99, "oxygen_bond_angstrom": 1.54, "share_of_its_oxygens_on_Si": 0.0, "share_of_its_oxygens_on_Hf": 0.62}, "Zr": {"effective_coordination_number": 4.94, "oxygen_bond_angstrom": 2.061, "share_of_its_oxygens_on_Si": 0.25, "share_of_its_oxygens_on_Hf": 0.54}}, "Si_O_Si_bridges": 44, "oxygens_on_one_Si": 8, "O_O_bonds": 0}, "structure_from_the_learned_potentials": {"cell_angstrom": [10.5, 10.5, 30.0], "elements": "O O O O O O Si O Si Si Si O O O O O Si Si Si O O O O O O Si Si Si O O O Si O O O O Si O O O O Si O O O O Si Si O O Si Si O O Si O O O O O Si Si Si Si O O O Si O O O Si O O Hf O O Hf O Hf O O O Hf O Hf O O O O Hf O Hf Hf Hf Hf O O O O O O Hf O O O Hf O Hf O O O O Hf O O Hf Hf O O O Hf O O Hf O Hf O O O Hf Hf O O O Hf Hf O O O O Hf O O O Zr O O O P O Zr O O O P O O O Zr Zr O Zr O O Zr O O O", "tags": "1011100110110100010100100110001000010111100100001000111100111110010101012111221222212211122121112112112221111211222212122112211221112212211122211111111111111111111111111", "positions_angstrom": [[7.679, 2.582, 10.097], [5.072, 6.774, 6.742], [5.84, 5.451, 9.848], [8.319, 4.052, 12.075], [1.09, 8.073, 12.31], [7.881, 7.636, 6.405], [1.552, 8.604, 6.747], [6.786, 7.689, 11.207], [4.222, 5.573, 10.03], [4.148, 9.952, 6.58], [8.408, 0.269, 11.88], [1.053, 6.915, 9.922], [2.979, 3.093, 6.649], [3.654, 1.958, 12.549], [3.766, 5.393, 8.472], [9.77, 1.144, 8.836], [4.413, 2.364, 6.881], [8.334, 7.952, 11.835], [8.202, 1.289, 9.24], [3.681, 4.38, 11.033], [1.189, 4.68, 8.231], [5.832, 3.13, 6.573], [1.89, 0.136, 12.62], [2.469, 7.542, 7.612], [9.342, 5.638, 5.684], [0.588, 8.233, 10.757], [3.385, 0.404, 12.085], [9.357, 4.074, 6.13], [6.7, 7.83, 8.596], [0.802, 9.751, 7.611], [9.447, 8.304, 10.726], [0.252, 5.694, 9.092], [4.373, 0.968, 6.032], [9.897, 6.681, 8.092], [2.63, 5.498, 6.149], [8.174, 5.977, 9.984], [3.447, 0.871, 9.034], [7.502, 1.475, 12.489], [0.92, 9.696, 10.097], [5.817, 3.373, 12.002], [3.292, 6.917, 13.206], [7.42, 2.819, 6.853], [1.883, 1.278, 8.85], [3.765, 4.005, 13.775], [0.444, 3.66, 6.042], [4.423, 2.023, 8.469], [1.805, 4.212, 6.774], [0.62, 0.262, 8.85], [8.153, 9.346, 12.663], [3.784, 10.035, 8.172], [9.432, 7.019, 6.551], [6.34, 7.835, 7.019], [4.34, 9.757, 12.654], [10.227, 4.84, 10.401], [6.784, 6.75, 9.808], [1.773, 3.394, 16.082], [8.34, 2.939, 5.444], [7.462, 1.465, 7.786], [4.131, 7.055, 10.66], [3.732, 0.472, 10.534], [4.242, 3.52, 12.315], [8.923, 5.301, 11.26], [1.845, 7.458, 13.659], [3.541, 6.37, 7.197], [8.438, 3.956, 7.528], [7.937, 0.077, 10.305], [2.795, 9.296, 5.874], [7.299, 2.865, 11.662], [5.598, 9.187, 6.455], [9.941, 0.816, 11.949], [0.24, 7.899, 6.008], [0.522, 0.837, 13.186], [7.743, 3.171, 22.537], [4.689, 8.55, 16.855], [1.924, 7.105, 20.273], [8.859, 6.51, 12.405], [7.742, 10.172, 22.538], [3.904, 1.417, 23.035], [1.576, 10.5, 18.427], [1.238, 6.666, 24.13], [7.786, 1.419, 24.495], [10.27, 6.668, 22.736], [10.27, 3.168, 22.738], [7.872, 3.014, 20.433], [2.533, 4.917, 24.506], [1.239, 3.166, 24.13], [1.045, 8.918, 20.696], [0.301, 8.92, 16.525], [6.412, 7.977, 19.6], [7.786, 4.919, 24.493], [6.493, 3.166, 24.124], [8.9, 8.447, 20.948], [9.156, 4.918, 23.022], [2.029, 3.015, 20.439], [4.777, 7.867, 12.431], [4.614, 8.267, 18.899], [0.092, 1.417, 24.55], [2.52, 7.972, 18.44], [4.866, 1.486, 15.012], [5.346, 1.416, 24.556], [9.271, 9.585, 18.539], [0.944, 6.229, 14.263], [1.239, 10.166, 24.13], [0.092, 4.918, 24.552], [2.492, 6.67, 22.549], [4.235, 10.26, 19.085], [10.158, 4.966, 19.12], [2.934, 2.506, 18.682], [4.791, 1.744, 19.073], [10.269, 10.166, 22.739], [1.085, 2.25, 13.753], [3.629, 1.508, 20.91], [5.017, 10.167, 22.743], [6.493, 6.666, 24.124], [2.533, 1.42, 24.507], [5.346, 8.416, 24.555], [6.291, 7.812, 15.847], [9.156, 1.417, 23.023], [9.944, 1.389, 16.877], [2.491, 3.171, 22.547], [7.744, 6.671, 22.537], [7.75, 6.832, 20.39], [4.277, 6.193, 19.201], [2.534, 8.419, 24.504], [3.905, 8.416, 23.033], [8.988, 1.418, 20.845], [9.935, 10.141, 20.304], [5.346, 4.917, 24.555], [7.785, 8.418, 24.492], [1.066, 1.171, 20.671], [2.562, 10.281, 20.351], [1.278, 1.804, 17.537], [0.092, 8.416, 24.552], [5.017, 3.167, 22.743], [8.973, 4.922, 20.85], [6.493, 10.166, 24.125], [9.157, 8.417, 23.022], [2.417, 0.764, 16.069], [6.282, 1.994, 20.271], [3.593, 8.39, 20.825], [5.017, 6.666, 22.741], [3.904, 4.916, 23.034], [2.491, 10.173, 22.548], [3.945, 4.348, 20.744], [8.399, 3.651, 18.575], [7.492, 4.455, 16.918], [10.21, 0.039, 14.338], [7.197, 0.471, 15.547], [6.318, 5.177, 20.412], [6.096, 1.496, 15.915], [0.087, 6.995, 19.427], [9.205, 10.34, 16.009], [0.504, 3.137, 18.941], [8.96, 4.524, 15.616], [8.162, 8.399, 16.334], [4.954, 4.909, 19.71], [5.255, 3.906, 18.583], [1.404, 5.051, 20.327], [5.674, 1.196, 17.36], [0.386, 4.83, 15.514], [9.67, 7.766, 17.727], [0.24, 5.793, 17.208], [2.315, 9.265, 16.696], [6.356, 6.003, 16.476], [6.682, 2.922, 15.912], [2.914, 2.365, 14.701], [8.377, 6.236, 18.488], [2.214, 8.503, 14.858], [6.037, 7.653, 13.942]]}, "structure_after_r2SCAN": {"cell_angstrom": [10.5, 10.5, 30.0], "elements": "O O O O O O Si O Si Si Si O O O O O Si Si Si O O O O O O Si Si Si O O O Si O O O O Si O O O O Si O O O O Si Si O O Si Si O O Si O O O O O Si Si Si Si O O O Si O O O Si O O Hf O O Hf O Hf O O O Hf O Hf O O O O Hf O Hf Hf Hf Hf O O O O O O Hf O O O Hf O Hf O O O O Hf O O Hf Hf O O O Hf O O Hf O Hf O O O Hf Hf O O O Hf Hf O O O O Hf O O O Zr O O O P O Zr O O O P O O O Zr Zr O Zr O O Zr O O O", "tags": "1011100110110100010100100110001000010111100100001000111100111110010101012111221222212211122121112112112221111211222212122112211221112212211122211111111111111111111111111", "positions_angstrom": [[7.706, 2.597, 10.086], [5.072, 6.774, 6.742], [5.832, 5.488, 9.854], [8.323, 4.075, 12.075], [1.082, 8.179, 12.248], [7.881, 7.636, 6.405], [1.552, 8.604, 6.747], [6.802, 7.73, 11.198], [4.218, 5.639, 10.016], [4.148, 9.952, 6.58], [8.415, 0.309, 11.852], [1.056, 6.919, 9.906], [2.979, 3.093, 6.649], [3.612, 2.083, 12.485], [3.766, 5.393, 8.472], [9.77, 1.144, 8.836], [4.413, 2.364, 6.881], [8.357, 7.986, 11.808], [8.202, 1.289, 9.24], [3.666, 4.444, 10.984], [1.189, 4.68, 8.231], [5.832, 3.13, 6.573], [1.846, 0.27, 12.615], [2.469, 7.542, 7.612], [9.342, 5.638, 5.684], [0.578, 8.252, 10.709], [3.346, 0.514, 12.09], [9.357, 4.074, 6.13], [6.7, 7.83, 8.596], [0.802, 9.751, 7.611], [9.438, 8.307, 10.658], [0.252, 5.694, 9.092], [4.373, 0.968, 6.032], [9.897, 6.681, 8.092], [2.63, 5.498, 6.149], [8.167, 5.978, 9.983], [3.447, 0.871, 9.034], [7.499, 1.501, 12.472], [0.928, 9.711, 10.081], [5.822, 3.411, 11.938], [3.287, 7.087, 13.199], [7.42, 2.819, 6.853], [1.883, 1.278, 8.85], [3.791, 4.178, 13.68], [0.444, 3.66, 6.042], [4.423, 2.023, 8.469], [1.805, 4.212, 6.774], [0.62, 0.262, 8.85], [8.216, 9.382, 12.635], [3.784, 10.035, 8.172], [9.432, 7.019, 6.551], [6.34, 7.835, 7.019], [4.3, 9.878, 12.685], [10.229, 4.848, 10.401], [6.788, 6.77, 9.82], [1.609, 3.698, 15.917], [8.34, 2.939, 5.444], [7.462, 1.465, 7.786], [4.131, 7.13, 10.619], [3.719, 0.493, 10.54], [4.257, 3.609, 12.255], [8.928, 5.32, 11.257], [1.829, 7.637, 13.615], [3.541, 6.37, 7.197], [8.438, 3.956, 7.528], [7.902, 0.082, 10.291], [2.795, 9.296, 5.874], [7.306, 2.89, 11.644], [5.598, 9.187, 6.455], [9.932, 0.899, 11.819], [0.24, 7.899, 6.008], [0.468, 1.027, 13.091], [7.505, 3.625, 22.362], [4.474, 8.946, 16.747], [1.64, 7.543, 20.15], [8.877, 6.545, 12.384], [7.504, 10.626, 22.362], [3.666, 1.872, 22.859], [1.454, 10.864, 18.244], [1.001, 7.121, 23.954], [7.549, 1.874, 24.319], [10.033, 7.123, 22.56], [10.032, 3.622, 22.562], [7.62, 3.455, 20.28], [2.296, 5.371, 24.33], [1.001, 3.621, 23.954], [0.803, 9.371, 20.52], [0.169, 9.242, 16.377], [6.266, 8.348, 19.351], [7.548, 5.373, 24.317], [6.256, 3.62, 23.948], [8.65, 8.921, 20.764], [8.918, 5.372, 22.846], [1.86, 3.456, 20.243], [4.762, 8.006, 12.379], [4.429, 8.644, 18.793], [-0.145, 1.871, 24.375], [2.303, 8.32, 18.329], [4.754, 1.772, 14.956], [5.109, 1.87, 24.38], [9.135, 10.023, 18.312], [0.895, 6.431, 14.196], [1.002, 10.62, 23.955], [-0.146, 5.372, 24.376], [2.255, 7.124, 22.373], [4.061, 10.653, 18.964], [9.955, 5.344, 18.968], [2.799, 2.907, 18.495], [4.625, 2.12, 18.935], [10.031, 10.621, 22.563], [1.026, 2.478, 13.541], [3.404, 1.938, 20.742], [4.779, 10.621, 22.567], [6.255, 7.12, 23.948], [2.296, 1.874, 24.331], [5.108, 8.87, 24.38], [6.116, 8.209, 15.776], [8.919, 1.872, 22.847], [9.813, 1.808, 16.714], [2.254, 3.626, 22.371], [7.506, 7.125, 22.361], [7.608, 7.245, 20.205], [4.157, 6.579, 18.986], [2.296, 8.873, 24.328], [3.668, 8.871, 22.857], [8.762, 1.871, 20.664], [9.688, 10.589, 20.119], [5.108, 5.371, 24.379], [7.548, 8.872, 24.316], [0.852, 1.612, 20.423], [2.35, 10.706, 20.183], [1.143, 2.168, 17.388], [-0.146, 8.87, 24.376], [4.779, 3.621, 22.567], [8.765, 5.345, 20.693], [6.256, 10.62, 23.949], [8.919, 8.871, 22.846], [2.28, 1.079, 15.914], [6.039, 2.413, 20.198], [3.368, 8.797, 20.666], [4.78, 7.12, 22.565], [3.666, 5.371, 22.858], [2.254, 10.627, 22.372], [3.773, 4.734, 20.512], [8.23, 4.023, 18.443], [7.246, 4.865, 16.842], [10.089, 0.349, 14.261], [7.087, 0.815, 15.458], [6.154, 5.574, 20.251], [6.001, 1.854, 15.824], [-0.237, 7.397, 19.362], [9.076, 10.702, 15.954], [0.377, 3.573, 18.712], [8.774, 5.007, 15.614], [8.003, 8.743, 16.239], [4.809, 5.304, 19.51], [5.16, 4.302, 18.388], [1.198, 5.479, 20.172], [5.63, 1.59, 17.291], [0.219, 5.163, 15.486], [9.518, 8.114, 17.556], [0.154, 6.209, 17.134], [2.198, 9.584, 16.572], [6.111, 6.43, 16.434], [6.574, 3.282, 15.76], [2.783, 2.639, 14.589], [8.193, 6.574, 18.282], [2.129, 8.727, 14.772], [6.008, 7.859, 13.882]]}, "run_times": ["melt and quench of 2 cells with the learned potential PET-MAD, 64 runs (169 atoms): 2,249 to 5,240 s each on 4 vCPUs (AMD EPYC, Intel Xeon).", "r²SCAN relaxation, 126 runs (169 atoms): 118 to 813 s each on 16 vCPUs (AMD EPYC, Intel Xeon).", "HSE06 single point, 3 runs (169 atoms): 500 to 731 s each on 16 vCPUs (AMD EPYC)."]}